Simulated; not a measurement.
{"formula": "Hf2Co2Sn", "space_group": "P4/mbm", "property": "electric field gradients and quadrupole couplings", "method": {"name": "r²SCAN", "program": "dft", "known_error": "In our tests on 74 crystals, none a known magnet or with a U, 83 quadrupole couplings lay typically 10% from the measured ones, but small ones can be far off, and in four salts with nearly degenerate d orbitals Fe's Mössbauer splittings were mostly 1.6 to 3 times too large."}, "notes": ["The gradients are for atoms at rest. Vzz is the tensor's principal value of largest size. A coupling is the size of eQVzz/h, for the isotope's tabulated quadrupole moment Q (Stone, IAEA, INDC(NDS)-0833, 2021).", "Spin–orbit coupling is left out, which can move the gradients at and beside Hf and Sn. In our tests it moved some heavy elements' by next to nothing, and Bi's in Bi₂Se₃ by over half.", "The gradients are those of the magnetic state, whose order, uneven filling of the orbitals or slight distortion can give a site a gradient or an asymmetry that the structure's symmetry forbids. Where it makes a site's atoms differ, the largest is given. An NQR line leaves out the hyperfine field of that order, which would split it.", "The remaining notes are on the crystal's structure and ground state.", "r²SCAN puts the magnetic metals Cr, Fe and Co too low in energy beside many of their compounds, so one that has been made can seem unstable, most of all where that element is among its competing phases.", "r²SCAN can give a metal moments that are too large, or that the real one lacks, and can choose the wrong order."], "caution": "Some of these results are doubtful; see the notes after them.", "values": {"sites": {"Hf": {"Vzz_1e21_V_per_m2": 25.7, "asymmetry": 0.5, "isotope": "177Hf", "quadrupole_coupling_size_MHz": 2090, "highest_NQR_line_MHz": 436}, "Co": {"Vzz_1e21_V_per_m2": -4.34, "asymmetry": 0.8, "Vzz_axis": "at right angles to c (towards a neighbouring Co)", "isotope": "59Co", "quadrupole_coupling_size_MHz": 44.1, "highest_NQR_line_MHz": 8.8}, "Sn": {"Vzz_1e21_V_per_m2": 10.8, "asymmetry": 0.0}}}, "structure": {"cell": {"a": 7.106, "c": 3.351}, "sites": [["Hf", "4g", 0.1711, 0.6711, 0], ["Co", "4h", 0.38, 0.88, 0.5], ["Sn", "2b", 0, 0, 0.5]], "relaxed_in": "r²SCAN", "starting_structure": "a calculated one from the Alexandria database"}, "ground_state": {"method": "r²SCAN", "program": "dft", "energy_above_hull_meV_per_atom": 33, "magnetic_order": "antiferromagnetic"}, "notes_on_the_results": {"notes": ["By Löwdin's projections, Co's d orbitals hold 7.81 electrons, and dxy + dx²−y² − (dxz + dyz)/2 − dz² is +0.01, with z along the axis of Vzz. These counts move charge from anions to cations, so they compare only between sites with like neighbours, and to about 0.03 electron. A positive imbalance makes Vzz more positive, but uneven p orbitals, which aren't counted, often outweigh it.", "At Hf and Sn, a coarser mesh of k-points may change the gradient by up to a quarter, or by 0.04 × 10²¹ V/m² where it is small."]}, "run_times": {"this_property": ["r²SCAN single point with electric field gradients, 2 runs (10 atoms, spin-polarised): 82 s (2,176 k-points) and 2.0 min (1,100 k-points) on 16 vCPUs.", "r²SCAN single point (10 atoms, 500 k-points, spin-polarised): 30 s on 16 vCPUs (AMD EPYC).", "Together these used 62 vCPU-minutes."]}}